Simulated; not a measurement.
{"formula": "SrSi23", "space_group": "Pm-3n", "property": "relaxed structure and formation energy", "method": {"name": "r²SCAN", "program": "dft", "known_error": "On alloys and other crystals with few anions or none in our tests, it missed measured formation enthalpies by 0.05 eV per atom and volumes by 1.5% on average. Its competing phases and elements may have used any of our builds. Put on one zero, their energies agreed within 0.13 meV per atom in nine of ten, but about one magnetic run in fifty ended in another state."}, "notes": ["A learned potential took the relaxation's first steps, and DFT finished it. No distortion of lower symmetry was looked for, except any that an order of spins or orbitals brings, so the crystal may be unstable against one.", "The hull is built from a list of measured and predicted phases of these elements, in the same method. Most of those were relaxed by a learned potential and then loosely by DFT, which in a few left the potential's cell as it was.", "The states at the Fermi level are averaged over about 0.1 eV.", "A label such as Si1 counts that element's sites, in the structure's order.", "The formation energy is relative to fcc Sr (ferromagnetic in r²SCAN, unlike the real metal; the moments lower that metal by about 8 meV per Sr atom) and diamond Si.", "Our list of phases has no other structure of this formula, so none was compared."], "structure": {"cell": {"a": 10.208}, "sites": [["Sr", "2a", 0, 0, 0], ["Si", "6c", 0.25, 0, 0.5], ["Si", "16i", 0.1844, 0.1844, 0.1844], ["Si", "24k", 0, 0.3092, 0.1166]], "relaxed_in": "r²SCAN", "before_relaxation": {"source": "a calculated one from the Alexandria database", "space_group": "Pm-3n", "cell": {"a": 10.249}, "sites": [["Sr", "2a", 0, 0, 0], ["Si", "6c", 0.25, 0, 0.5], ["Si", "16i", 0.1841, 0.1841, 0.1841], ["Si", "24k", 0, 0.3089, 0.1166]]}}, "values": {"formation_energy_eV_per_atom": 0.055, "energy_above_hull_meV_per_atom": 108, "cohesive_energy_eV_per_atom": 4.49, "band_gap_eV": 0.0, "states_at_fermi_level_per_eV_per_atom": 0.25, "unenhanced_sommerfeld_coefficient_mJ_per_K2_per_mol_of_atoms": 0.59, "density_g_per_cm3": 2.29, "volume_Å3_per_atom": 22.16, "magnetic_order": "none", "dimensions_of_bonding": 3, "is_polar": false, "nearest_neighbours_Å": {"Si–Si": 2.32, "Sr–Si": 3.26}, "neighbours": {"Sr": "20 Si (8 at 3.26 and 12 at 3.37 Å)", "Si1": "4 Si at 2.38 Å [tetrahedron]", "Si2": "4 Si (1 at 2.32 and 3 at 2.38 Å) and 1 Sr at 3.26 Å", "Si3": "4 Si at 2.38 Å and 1 Sr at 3.37 Å"}, "lowest_mixture_of_other_formulas": [{"formula": "Si", "share_of_atoms": 0.875}, {"formula": "SrSi2", "space_group": "P4_132", "share_of_atoms": 0.125, "formation_energy_eV_per_atom": -0.424, "structure_is_from": "the Materials Project"}], "energy_above_that_mixture_meV_per_atom": 108}, "notes_on_the_results": {"notes": ["No moments survive from a start with parallel spins.", "Its Fermi level lies about 0.3 eV above a gap of about 1.4 eV, with 4 electrons between them for every 48 atoms."]}, "run_times": {"relaxation_and_ground_state": ["The learned potential PET-MAD, first guess at the structure, which DFT may not use (48 atoms): 13 s on 4 vCPUs (AMD EPYC).", "r²SCAN single point, 4 runs (48 atoms): from 9 s (32 k-points, light settings) to 40 s (3×3×3 k-mesh, spin-polarised) on 16 vCPUs (Intel Xeon), summing to 88 s.", "r²SCAN relaxation (48 atoms, 54 k-points, 4 steps): 32 s on 16 vCPUs (Intel Xeon).", "r²SCAN single point with band energies (48 atoms, 54 k-points, bands at 19 k-points): 36 s on 16 vCPUs (Intel Xeon).", "Together these used 42 vCPU-minutes."]}}